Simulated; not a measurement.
{"formula": "Ca4Mg3Zn2", "space_group": "C2/m", "property": "electric field gradients and quadrupole couplings", "method": {"name": "r²SCAN", "program": "dft", "known_error": "In our tests on 74 crystals, 83 quadrupole couplings of various elements lay typically 10% from the measured ones, and within 25% four times in five, though small ones can be far off."}, "notes": ["The gradients are for atoms at rest. Vzz is the tensor's principal value of largest size. A coupling is the size of eQVzz/h, for the isotope's tabulated quadrupole moment Q (Stone, IAEA, INDC(NDS)-0833, 2021). A site's number counts its element's sites in the structure's order."], "caution": "Some of these results are doubtful; see the notes after them.", "structure": {"cell": {"a": 16.181, "b": 4.445, "c": 7.496, "beta": 107.56}, "sites": [["Ca", "4i", 0.2306, 0, 0.1911], ["Ca", "4i", 0.4203, 0, 0.6462], ["Mg", "2a", 0, 0, 0], ["Mg", "4i", 0.0932, 0, 0.7037], ["Zn", "4i", 0.3963, 0, 0.0497]], "relaxed_in": "r²SCAN", "starting_structure": "a calculated one from the Alexandria database"}, "values": {"sites": {"Ca1": {"Vzz_1e21_V_per_m2": 1.64, "asymmetry": 0.06, "isotope": "43Ca", "quadrupole_coupling_size_MHz": 1.62, "highest_NQR_line_MHz": 0.347}, "Ca2": {"Vzz_1e21_V_per_m2": 1.1, "asymmetry": 0.32, "isotope": "43Ca", "quadrupole_coupling_size_MHz": 1.09, "highest_NQR_line_MHz": 0.23}, "Mg1": {"Vzz_1e21_V_per_m2": 0.82, "asymmetry": 0.17, "isotope": "25Mg", "quadrupole_coupling_size_MHz": 3.94, "highest_NQR_line_MHz": 1.18}, "Mg2": {"Vzz_1e21_V_per_m2": 0.41, "asymmetry": 0.71, "isotope": "25Mg", "quadrupole_coupling_size_MHz": 1.97, "highest_NQR_line_MHz": 0.548}, "Zn": {"Vzz_1e21_V_per_m2": 1.57, "asymmetry": 0.25, "Vzz_axis": "along a", "isotope": "67Zn", "quadrupole_coupling_size_MHz": 4.64, "highest_NQR_line_MHz": 1.38}}}, "ground_state": {"method": "r²SCAN", "program": "dft", "energy_above_hull_meV_per_atom": 58, "magnetic_order": "none"}, "notes_on_the_results": {"notes": ["At Ca1, Ca2, Mg1 and Mg2, a coarser mesh of k-points may change the gradient by up to a quarter, or by 0.04 × 10²¹ V/m² where it is small."]}, "run_times": {"this_property": ["r²SCAN single point with electric field gradients, 2 runs (9 atoms): 21 s (800 k-points) and 34 s (1,760 k-points) on 16 vCPUs (AMD EPYC)."]}}